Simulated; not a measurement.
{"formula": "Y2VIr4Si3", "space_group": "P-4m2", "property": "Mössbauer parameters", "of": {"nucleus": "193Ir"}, "method": {"name": "r²SCAN", "program": "dft", "known_error": "These runs use the DFT code's usual PAW data, as the ground state did."}, "notes": ["The hyperfine field rests on the calculated magnetic order, leaves out its orbital and dipolar parts, which can be as large, and isn't given as a value. It has hardly been tested at this nucleus, and may be several times off.", "Spin–orbit coupling is left out, which can move the gradients at and beside Ir. In our tests it moved some heavy elements' by next to nothing, and Bi's in Bi₂Se₃ by over half.", "The gradients are those of the magnetic state, whose order, uneven filling of the orbitals or slight distortion can give a site a gradient or an asymmetry that the structure's symmetry forbids.", "The remaining notes are on the crystal's structure and ground state.", "r²SCAN can give a metal moments that are too large, or that the real one lacks, and can choose the wrong order."], "caution": "The crystal's structure or ground state is in some doubt; see the notes after the results.", "values": {"sites": {"Ir1": {"isomer_shift_mm_per_s": 0.11, "quadrupole_splitting_mm_per_s": 2.53, "Vzz_1e21_V_per_m2": 16.4, "asymmetry": 0, "Vzz_axis": "along c", "contact_hyperfine_field_T": null}, "Ir2": {"isomer_shift_mm_per_s": 0.06, "quadrupole_splitting_mm_per_s": 2.46, "Vzz_1e21_V_per_m2": 16.0, "asymmetry": 0, "Vzz_axis": "along c", "contact_hyperfine_field_T": null}, "Ir3": {"isomer_shift_mm_per_s": 1.69, "quadrupole_splitting_mm_per_s": 4.27, "Vzz_1e21_V_per_m2": 27.6, "asymmetry": 0.14, "Vzz_axis": "at right angles to c", "contact_hyperfine_field_T": null}}, "mean_isomer_shift_mm_per_s": 0.89}, "structure": {"cell": {"a": 4.07, "c": 10.118}, "sites": [["Y", "2g", 0, 0.5, 0.2532], ["V", "1a", 0, 0, 0], ["Ir", "1c", 0.5, 0.5, 0.5], ["Ir", "1d", 0, 0, 0.5], ["Ir", "2g", 0, 0.5, 0.8637], ["Si", "1b", 0.5, 0.5, 0], ["Si", "2g", 0, 0.5, 0.628]], "relaxed_in": "r²SCAN", "starting_structure": "a calculated one from the Alexandria database"}, "ground_state": {"method": "r²SCAN", "program": "dft", "energy_above_hull_meV_per_atom": 0, "magnetic_order": "ferromagnetic", "kind_of_order_is_decided_in_this_method": false}, "notes_on_the_results": {"notes": ["The parameters are for atoms at rest. Velocities are for the γ ray of 73 keV. The splitting has the sign of eQVzz, for the ground level's tabulated quadrupole moment Q of +751 mb (Stone, IAEA, INDC(NDS)-0833, 2021). A site's number counts its element's sites in the structure's order.", "At Ir1 the calculation gives a contact hyperfine field of +3.6 T, counted as positive along the crystal's net spin moment.", "At Ir2 the calculation gives a contact hyperfine field of −4.0 T, counted as positive along the crystal's net spin moment.", "At Ir3 the calculation gives a contact hyperfine field of −35.0 T, counted as positive along the crystal's net spin moment.", "By Löwdin's projections in the DFT code, Ir1's d orbitals hold 8.12 electrons, and dxy + dx²−y² − (dxz + dyz)/2 − dz² is −0.19, with z along the axis of Vzz; Ir2's d orbitals hold 8.12 electrons, and dxy + dx²−y² − (dxz + dyz)/2 − dz² is −0.17, with z along the axis of Vzz; Ir3's d orbitals hold 8.09 electrons, and dxy + dx²−y² − (dxz + dyz)/2 − dz² is 0.00, with z along the axis of Vzz. These counts move charge from anions to cations, so they compare only between sites with like neighbours, and to about 0.03 electron. A positive imbalance makes Vzz more positive, but uneven p orbitals, which aren't counted, often outweigh it.", "The isomer shift is against Ir metal, from the density at the nucleus by a straight line that is fitted to the measured shifts of 7 sites. So few sites make the known error itself unsure, and five of them are complex ions, which we calculated in salts of our own choice.", "The remaining notes are on the crystal's structure and ground state.", "The magnetic order is undecided, since the lowest states are too close to rank with confidence."]}, "run_times": {"this_property": ["r²SCAN single point with electric field gradients (10 atoms, 2,312 k-points, spin-polarised): 80 s on 16 vCPUs (Intel Xeon).", "r²SCAN single point with electric field gradients on a coarser k-mesh as a check (10 atoms, 1,152 k-points, spin-polarised): 5.4 min on 4 vCPUs (Intel Xeon).", "r²SCAN single point (10 atoms, 864 k-points, spin-polarised): 44 s on 16 vCPUs (AMD EPYC).", "Together these used 55 vCPU-minutes."]}}